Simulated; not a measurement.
{"series": "AlN with n Zn on cation sites and n Si on cation sites, in a cell of 48 formula units, as a film at +1% strain", "what_changes": "the number n", "about": "These values are gathered from the members' own records, and the series may have further members that aren't given here. A pair of members is compared in the methods that have both. The methods disagree on it if two put it in opposite orders, each by more than any stated margin, and it's otherwise too close to tell if one is within that margin. Signs are counted likewise. A percentage is null where the mean size is within the margin. Agreement between methods doesn't show that they're right.", "quantities": [{"quantity": "the wurtzite phase's gap, in eV", "methods_and_checks": ["DFT, from structures that the learned potential PET-MAD proposed. Each semilocal functional has its own relaxations, and any other method is a single point on those of r²SCAN+rVV10. A film is a bulk cell, strained from its own composition's stress-free wurtzite phase. The gap counts a defect's level. The nearest checks against measurements follow. The HSE06 gap, against AlScN, AlBN, AlYN and ZnMgO films: 12% off on 13 values (mark 10%); the changes are 39% off; 7 of 8 go the right way. This missed our marks."], "members": [{"member": "n = 0 (Al48N48)", "r²SCAN+rVV10": 4.68, "r²SCAN": 4.69, "PBEsol": 3.91, "LDA": 4.21, "HSE06": 5.41, "G₀W₀@r²SCAN": 6.19}, {"member": "n = 4 (Al40Zn4Si4N48)", "r²SCAN+rVV10": 3.7, "r²SCAN": 3.71, "PBEsol": 3.06, "LDA": 3.3, "HSE06": 4.54}, {"member": "n = 8 (Al32Zn8Si8N48)", "r²SCAN+rVV10": 3.05, "r²SCAN": 3.06, "PBEsol": 2.48, "LDA": 2.72, "HSE06": 3.92}], "agreement": {"margin": 0.03, "all methods": {"on_each_member's_sign": {"agree": 3, "disagree": 0}, "on_each_pair's_order": {"agree": 3, "disagree": 0}}, "r²SCAN against r²SCAN+rVV10": {"on_each_member's_sign": {"agree": 3, "disagree": 0}, "on_each_pair's_order": {"agree": 3, "disagree": 0}, "mean_difference": 0.01, "mean_absolute_difference_as_percent_of_the_mean_size": 0.3, "mean_absolute_difference_in_changes_between_members_as_percent_of_their_mean_size": 0.0}, "PBEsol against r²SCAN+rVV10": {"on_each_member's_sign": {"agree": 3, "disagree": 0}, "on_each_pair's_order": {"agree": 3, "disagree": 0}, "mean_difference": -0.66, "mean_absolute_difference_as_percent_of_the_mean_size": 17.3, "mean_absolute_difference_in_changes_between_members_as_percent_of_their_mean_size": 12.3}, "LDA against r²SCAN+rVV10": {"on_each_member's_sign": {"agree": 3, "disagree": 0}, "on_each_pair's_order": {"agree": 3, "disagree": 0}, "mean_difference": -0.4, "mean_absolute_difference_as_percent_of_the_mean_size": 10.5, "mean_absolute_difference_in_changes_between_members_as_percent_of_their_mean_size": 8.6}, "HSE06 against r²SCAN+rVV10": {"on_each_member's_sign": {"agree": 3, "disagree": 0}, "on_each_pair's_order": {"agree": 3, "disagree": 0}, "mean_difference": 0.813, "mean_absolute_difference_as_percent_of_the_mean_size": 21.3, "mean_absolute_difference_in_changes_between_members_as_percent_of_their_mean_size": 8.6}}}, {"quantity": "the barrier to uniform reversal by the layered hexagonal structure, in meV per formula unit", "methods_and_checks": ["DFT, from structures that the learned potential PET-MAD proposed. Each semilocal functional has its own relaxations, and any other method is a single point on those of r²SCAN+rVV10. A film is a bulk cell, strained from its own composition's stress-free wurtzite phase. A barrier is its top over the starting state, so it leaves out the larger climb from any lower structure on the way. Barriers have no measured values. The nearest checks against measurements follow, for r²SCAN+rVV10. The steepest slope of a uniform reversal's energy against its polarisation, in stress-free cells, against alloy films' coercive fields: 4.0 times as large on 9 values (mark 50%). This missed our marks. In clamped AlScN it's 6 times. Films switch by nuclei and moving walls. That slope's relative changes, against those of coercive fields: the changes are 39% off; 12 of 14 go the right way. This met our marks."], "members": [{"member": "n = 0 (Al48N48)", "r²SCAN+rVV10": 356.3, "r²SCAN": 363.1, "PBEsol": 321.0, "LDA": 325.9, "HSE06": 353.6, "RPA@r²SCAN": 359.3}, {"member": "n = 4 (Al40Zn4Si4N48)", "r²SCAN+rVV10": 383.6, "r²SCAN": 389.4, "PBEsol": 345.0, "LDA": 351.1, "HSE06": 382.6}, {"member": "n = 8 (Al32Zn8Si8N48)", "r²SCAN+rVV10": 445.1, "r²SCAN": 449.5, "PBEsol": 405.4, "LDA": 415.8, "HSE06": 446.5}], "agreement": {"margin": 2.0, "all methods": {"on_each_member's_sign": {"agree": 3, "disagree": 0}, "on_each_pair's_order": {"agree": 3, "disagree": 0}}, "r²SCAN against r²SCAN+rVV10": {"on_each_member's_sign": {"agree": 3, "disagree": 0}, "on_each_pair's_order": {"agree": 3, "disagree": 0}, "mean_difference": 5.67, "mean_absolute_difference_as_percent_of_the_mean_size": 1.4, "mean_absolute_difference_in_changes_between_members_as_percent_of_their_mean_size": 2.7}, "PBEsol against r²SCAN+rVV10": {"on_each_member's_sign": {"agree": 3, "disagree": 0}, "on_each_pair's_order": {"agree": 3, "disagree": 0}, "mean_difference": -37.9, "mean_absolute_difference_as_percent_of_the_mean_size": 9.6, "mean_absolute_difference_in_changes_between_members_as_percent_of_their_mean_size": 5.0}, "LDA against r²SCAN+rVV10": {"on_each_member's_sign": {"agree": 3, "disagree": 0}, "on_each_pair's_order": {"agree": 3, "disagree": 0}, "mean_difference": -30.7, "mean_absolute_difference_as_percent_of_the_mean_size": 7.8, "mean_absolute_difference_in_changes_between_members_as_percent_of_their_mean_size": 3.6}, "HSE06 against r²SCAN+rVV10": {"on_each_member's_sign": {"agree": 3, "disagree": 0}, "on_each_pair's_order": {"agree": 3, "disagree": 0}, "mean_difference": -0.767, "mean_absolute_difference_as_percent_of_the_mean_size": 0.4, "mean_absolute_difference_in_changes_between_members_as_percent_of_their_mean_size": 4.6}}}, {"quantity": "the barrier on the lowest free path found, in meV per formula unit", "methods_and_checks": ["DFT, from structures that the learned potential PET-MAD proposed. Each semilocal functional has its own relaxations, and any other method is a single point on those of r²SCAN+rVV10. A film is a bulk cell, strained from its own composition's stress-free wurtzite phase. A barrier is its top over the starting state, so it leaves out the larger climb from any lower structure on the way. On a free path the rows of atoms needn't reverse in step, so its barrier depends on the cell's size. The main method is r²SCAN+rVV10. The other methods have only the saddle that is highest in the main one. Barriers have no measured values. The nearest checks against measurements follow, for r²SCAN+rVV10. The steepest slope of a uniform reversal's energy against its polarisation, in stress-free cells, against alloy films' coercive fields: 4.0 times as large on 9 values (mark 50%). This missed our marks. In clamped AlScN it's 6 times. Films switch by nuclei and moving walls. That slope's relative changes, against those of coercive fields: the changes are 39% off; 12 of 14 go the right way. This met our marks."], "members": [{"member": "n = 0 (Al48N48)", "r²SCAN+rVV10": 91.8, "r²SCAN": 88.4, "PBEsol": 89.2, "LDA": 92.5, "HSE06": 89.1}, {"member": "n = 4 (Al40Zn4Si4N48)", "r²SCAN+rVV10": 86.1, "r²SCAN": 82.3, "PBEsol": 83.6, "LDA": 87.2, "HSE06": 82.4}, {"member": "n = 8 (Al32Zn8Si8N48)", "r²SCAN+rVV10": 91.0, "r²SCAN": 87.9, "PBEsol": 88.1, "LDA": 91.3, "HSE06": 88.9}], "agreement": {"margin": 2.0, "all methods": {"on_each_member's_sign": {"agree": 3, "disagree": 0}, "on_each_pair's_order": {"agree": 2, "disagree": 0, "too_close_to_tell": 1}}, "r²SCAN against r²SCAN+rVV10": {"on_each_member's_sign": {"agree": 3, "disagree": 0}, "on_each_pair's_order": {"agree": 2, "disagree": 0, "too_close_to_tell": 1}, "mean_difference": -3.43, "mean_absolute_difference_as_percent_of_the_mean_size": 3.8, "mean_absolute_difference_in_changes_between_members_as_percent_of_their_mean_size": 12.3}, "PBEsol against r²SCAN+rVV10": {"on_each_member's_sign": {"agree": 3, "disagree": 0}, "on_each_pair's_order": {"agree": 2, "disagree": 0, "too_close_to_tell": 1}, "mean_difference": -2.67, "mean_absolute_difference_as_percent_of_the_mean_size": 3.0, "mean_absolute_difference_in_changes_between_members_as_percent_of_their_mean_size": 7.0}, "LDA against r²SCAN+rVV10": {"on_each_member's_sign": {"agree": 3, "disagree": 0}, "on_each_pair's_order": {"agree": 2, "disagree": 0, "too_close_to_tell": 1}, "mean_difference": 0.7, "mean_absolute_difference_as_percent_of_the_mean_size": 0.8, "mean_absolute_difference_in_changes_between_members_as_percent_of_their_mean_size": 14.0}, "HSE06 against r²SCAN+rVV10": {"on_each_member's_sign": {"agree": 3, "disagree": 0}, "on_each_pair's_order": {"agree": 2, "disagree": 0, "too_close_to_tell": 1}, "mean_difference": -2.83, "mean_absolute_difference_as_percent_of_the_mean_size": 3.2, "mean_absolute_difference_in_changes_between_members_as_percent_of_their_mean_size": 28.1}}}, {"quantity": "the polarisation that reverses by the layered hexagonal structure, in μC/cm²", "methods_and_checks": ["DFT, from structures that the learned potential PET-MAD proposed. Each semilocal functional has its own relaxations, and any other method is a single point on those of r²SCAN+rVV10. A film is a bulk cell, strained from its own composition's stress-free wurtzite phase. The nearest checks against measurements follow, for r²SCAN+rVV10. The polarisation, against the remanent one of AlScN, AlBN, AlYN, AlGdN, GaScN and ZnMgO films: 7% off on 15 values (mark 10%); the changes are 37% off; 6 of 6 go the right way. This met our marks."], "members": [{"member": "n = 0 (Al48N48)", "r²SCAN+rVV10": 130.3, "r²SCAN": 130.0, "PBEsol": 128.9, "LDA": 131.0}, {"member": "n = 4 (Al40Zn4Si4N48)", "r²SCAN+rVV10": 131.9, "r²SCAN": 131.7, "PBEsol": 130.7, "LDA": 132.8}, {"member": "n = 8 (Al32Zn8Si8N48)", "r²SCAN+rVV10": 133.8, "r²SCAN": 133.5, "PBEsol": 132.8, "LDA": 135.1}], "agreement": {"margin": 0.3, "all methods": {"on_each_member's_sign": {"agree": 3, "disagree": 0}, "on_each_pair's_order": {"agree": 3, "disagree": 0}}, "r²SCAN against r²SCAN+rVV10": {"on_each_member's_sign": {"agree": 3, "disagree": 0}, "on_each_pair's_order": {"agree": 3, "disagree": 0}, "mean_difference": -0.267, "mean_absolute_difference_as_percent_of_the_mean_size": 0.2, "mean_absolute_difference_in_changes_between_members_as_percent_of_their_mean_size": 2.9}, "PBEsol against r²SCAN+rVV10": {"on_each_member's_sign": {"agree": 3, "disagree": 0}, "on_each_pair's_order": {"agree": 3, "disagree": 0}, "mean_difference": -1.2, "mean_absolute_difference_as_percent_of_the_mean_size": 0.9, "mean_absolute_difference_in_changes_between_members_as_percent_of_their_mean_size": 11.4}, "LDA against r²SCAN+rVV10": {"on_each_member's_sign": {"agree": 3, "disagree": 0}, "on_each_pair's_order": {"agree": 3, "disagree": 0}, "mean_difference": 0.967, "mean_absolute_difference_as_percent_of_the_mean_size": 0.7, "mean_absolute_difference_in_changes_between_members_as_percent_of_their_mean_size": 17.1}}}]}